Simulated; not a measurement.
{"formula": "Sc3PtIn2", "space_group": "Cmmm", "property": "Bader charges", "method": {"name": "r²SCAN, with Bader's analysis of the density", "program": "our DFT code", "known_error": "In our tests on over 100 crystals, our DFT code's and VASP's mean charges of an element differed by 0.01 e in the median, and by about 0.3 e at most, in perchlorates, where our DFT code's match a calculation with all the electrons."}, "notes": ["Sites are numbered by element in the order of the structure's list, and are given only where an element's atoms differ by 0.05 e or more.", "A Bader charge is not an oxidation state: in a salt it's usually smaller, and in an alloy it also counts how the atoms share the space.", "Our own script averages the atoms' charges, and gives any maximum of the density on a bond between two like atoms of a non-metal or metalloid to those atoms.", "Electrons between the atoms, as in an electride, count as an atom's unless the density has a maximum there.", "The values leave out spin–orbit coupling."], "structure": {"cell": {"a": 4.753, "b": 14.69, "c": 7.168}, "sites": [["Sc", "4k", 0, 0, 0.2459], ["Sc", "8n", 0, 0.3263, 0.2172], ["Pt", "4i", 0, 0.1403, 0], ["In", "2b", 0.5, 0, 0], ["In", "2c", 0.5, 0, 0.5], ["In", "4j", 0, 0.1686, 0.5]], "relaxed_in": "r²SCAN", "starting_structure": "a calculated one from the Alexandria database"}, "values": {"mean_charges_e": {"Sc": 1.48, "Pt": -2.27, "In": -1.09}, "charges_of_unlike_sites_e": {"In1": -0.75, "In2": -1.28, "In3": -1.16}, "mean_basin_volumes_Å3": {"Sc": 12.1, "Pt": 30.6, "In": 29.1}}, "ground_state": {"method": "r²SCAN", "program": "our DFT code", "energy_above_hull_meV_per_atom": 59, "magnetic_order": "none"}, "run_times": {"this_property": ["Our DFT code, r²SCAN single point with Bader charges (12 atoms, 384 k-points): 16 s on 16 vCPUs (AMD EPYC)."]}}